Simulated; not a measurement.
{"formula": "SrCaCu2H6", "space_group": "C2/c", "property": "electric field gradients and quadrupole couplings", "method": {"name": "r²SCAN", "program": "dft", "known_error": "In our tests on 74 crystals, 83 quadrupole couplings of various elements lay typically 10% from the measured ones, and within 25% four times in five, though small ones can be far off."}, "notes": ["The gradients are for atoms at rest. Vzz is the tensor's principal value of largest size. A coupling is the size of eQVzz/h, for the isotope's tabulated quadrupole moment Q (Stone, IAEA, INDC(NDS)-0833, 2021). A site's number counts its element's sites in the structure's order.", "Our tests had no ²H.", "The remaining notes are on the crystal's structure and ground state.", "The gap in r²SCAN is typically 20 to 30% too narrow, by our tests."], "caution": "Some of these results are doubtful; see the notes after them.", "values": {"sites": {"Sr": {"Vzz_1e21_V_per_m2": 4.35, "asymmetry": 0.32, "isotope": "87Sr", "quadrupole_coupling_size_MHz": 32.1, "highest_NQR_line_MHz": 5.3}, "Ca": {"Vzz_1e21_V_per_m2": 2.04, "asymmetry": 0.89, "isotope": "43Ca", "quadrupole_coupling_size_MHz": 2.01, "highest_NQR_line_MHz": 0.394}, "Cu": {"Vzz_1e21_V_per_m2": -4.96, "asymmetry": 0.87, "Vzz_axis": "at 32° to the line to its nearest atom, an H", "isotope": "63Cu", "quadrupole_coupling_size_MHz": 26.4, "highest_NQR_line_MHz": 14.8}, "H1": {"Vzz_1e21_V_per_m2": 0.58, "asymmetry": 0.09, "isotope": "2H", "quadrupole_coupling_size_MHz": 0.04, "highest_NQR_line_MHz": 0.031}, "H2": {"Vzz_1e21_V_per_m2": 0.86, "asymmetry": 0.31, "isotope": "2H", "quadrupole_coupling_size_MHz": 0.06, "highest_NQR_line_MHz": 0.049}, "H3": {"Vzz_1e21_V_per_m2": 0.64, "asymmetry": 0.04, "isotope": "2H", "quadrupole_coupling_size_MHz": 0.044, "highest_NQR_line_MHz": 0.034}}}, "structure": {"cell": {"a": 8.829, "b": 9.783, "c": 5.801, "beta": 105.58}, "sites": [["Sr", "4e", 0, 0.1645, 0.25], ["Ca", "4e", 0, 0.5993, 0.25], ["Cu", "8f", 0.2255, 0.0926, 0.7867], ["H", "8f", 0.0868, 0.3934, 0.139], ["H", "8f", 0.1465, 0.2302, 0.6654], ["H", "8f", 0.1851, 0.0183, 0.0323]], "relaxed_in": "r²SCAN", "starting_structure": "a calculated one from the Alexandria database"}, "ground_state": {"method": "r²SCAN", "program": "dft", "energy_above_hull_meV_per_atom": 62, "magnetic_order": "none"}, "notes_on_the_results": {"notes": ["By Löwdin's projections, Cu's d orbitals hold 9.77 electrons, and dxy + dx²−y² − (dxz + dyz)/2 − dz² is +0.02, with z along the axis of Vzz. These counts move charge from anions to cations, so they compare only between sites with like neighbours, and to about 0.03 electron. A positive imbalance makes Vzz more positive, but uneven p orbitals, which aren't counted, often outweigh it.", "Where the asymmetry is near 1, Vzz's sign and axis say little."]}, "run_times": {"this_property": ["r²SCAN single point with electric field gradients (20 atoms, 196 k-points): 5 s on 16 vCPUs (AMD EPYC).", "r²SCAN single point (20 atoms, 196 k-points): 13 s on 16 vCPUs (Intel Xeon).", "Together these used 4.8 vCPU-minutes."]}}